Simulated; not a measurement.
{"series": "H in the O vacancy → the vacancy + H on a nearby anion, in a cell of charge +1, at the vacancy that O124 leaves in a stack of amorphous HfO₂ on monolayer MoS₂, and in stacks of the same bonding, by the sheet's metal", "what_changes": "the sheet's metal", "about": "These values are gathered from the members' own records, and the series may have further members that aren't given here. A pair of members is compared in the methods that have both. The methods disagree on it if two put it in opposite orders, each by more than any stated margin, and it's otherwise too close to tell if one is within that margin. Signs are counted likewise. A percentage is null where the mean size is within the margin. Agreement between methods doesn't show that they're right.", "quantities": [{"quantity": "the barrier from the start, in eV", "methods_and_checks": ["Plane-wave PAW DFT, with waves that fade out about a cutoff of 510 eV and end at 561, the one k-point (¼, ¼, ¼) and 0.01 eV of Gaussian smearing. A learned potential proposed each route, and r²SCAN and HSE06 each relaxed its ends and its elastic band, unless a member's note says otherwise. The other hybrids are single points on HSE06's path, and the other functionals on r²SCAN's. Each member has its own lowest route, so the partner atoms can differ, as well as what the series changes. A route has a start and an end. Each is this route's own local minimum, with the reactants or the products side by side, and their lowest form can lie well under it. In this stack r²SCAN has rVV10 and HSE06 has D3(BJ), and the others have no dispersion. Against 10 measured activation energies of H₂'s reaction with dangling bonds and of the H's loss, with zero-point terms, HSE06 was 0.35 eV off on average (16% of their size). That missed our marks, but beat predicting no change between like cases. The others' mean misses were: HISS 0.36 eV (17%), r²SCAN 0.39 eV (18%). At the Si and Ge of a channel, its barriers counted from H₂ in the gas were on average 0.33 eV too low (21%), and its energies to free an H atom 0.48 eV too high (18%). Some of the measured barriers count from H₂ dissolved in the oxide, which could move that first error by 0.1 eV (6%) either way. Those are all in Si, SiGe, SiC or SiO₂, and no other material's, passivant's or step's energy was checked."], "members": [{"member": "Mo: a vacancy of O, with monolayer MoS₂", "note": "In HSE06 the program warned that the band's images may be in different electronic states. In HSE06 and r²SCAN an atom over 5 Å away moves by over 0.4 Å between the ends, so the energies may include a change in the stack itself. The two paths differ in whether Hf52–O143, Hf58–O159 and Hf63–O168 change, so some of the functionals' spread may come from that.", "HSE06": 2.55, "HISS": 2.74, "r²SCAN": 2.47}, {"member": "W: a vacancy of O, with monolayer WS₂", "note": "In r²SCAN another route's end, with the products placed otherwise, lies 0.27 eV under this one's, so the barrier from there is that much higher. The two paths differ in whether Hf77–O121 changes, so some of the functionals' spread may come from that.", "HSE06": 2.56, "HISS": 2.75, "r²SCAN": 2.51}], "agreement": {"margin": 0.05, "all methods": {"on_each_member's_sign": {"agree": 2, "disagree": 0}, "on_each_pair's_order": {"agree": 0, "disagree": 0, "too_close_to_tell": 1}}, "HISS against HSE06": {"on_each_member's_sign": {"agree": 2, "disagree": 0}, "on_each_pair's_order": {"agree": 0, "disagree": 0, "too_close_to_tell": 1}, "mean_difference": 0.19, "mean_absolute_difference_as_percent_of_the_mean_size": 7.4, "mean_absolute_difference_in_changes_between_members_as_percent_of_their_mean_size": null}, "r²SCAN against HSE06": {"on_each_member's_sign": {"agree": 2, "disagree": 0}, "on_each_pair's_order": {"agree": 0, "disagree": 0, "too_close_to_tell": 1}, "mean_difference": -0.065, "mean_absolute_difference_as_percent_of_the_mean_size": 2.5, "mean_absolute_difference_in_changes_between_members_as_percent_of_their_mean_size": null}}}]}